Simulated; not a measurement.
{"film": "amorphous In–Ga–Zn oxide (In:Ga:Zn = 1:1:2)", "defect": "one added H", "series": "Added H atoms in amorphous In–Ga–Zn oxide (In:Ga:Zn = 1:1:2), from site to site", "method": "Plane-wave PAW DFT in our DFT code, at the one k-point (¼, ¼, ¼) and at the film's own fixed lattice. r²SCAN found the structures, with the middle of a smooth cutoff at 330 eV in the searches and then at 540 eV. HSE06, DD-PBE0 and HISS are single points at those structures, at 510 eV. DD-PBE0 has 1/ε∞ = 0.28 of exact exchange, by the film's calculated ε∞, and HISS is a double range-separated hybrid. An even number of electrons was relaxed without spin, and then tested for a lower magnetic state in r²SCAN, but in the hybrids only at saddles with a narrow gap. \"HSE06, relaxed\" is no single point, but has each structure converged again in HSE06. At each charge DFT relaxed starting structures about the site, and for a full shell that stayed there a learned potential proposed more. The lowest form at the site was taken, which needn't be the lowest in the cell. Where hops were searched, it then settled, step by step, into any lower minimum that it reaches with its electrons kept, either over less than 0.2 eV or, if that minimum is no hop away, by a way no higher than its lowest hop. Values are for the settled form unless they say otherwise. H was searched throughout one sphere, of radius 3.5 Å about an O, so its forms lie at different places. At +1 it's a hydroxyl. At −1 it was searched as H⁻ on metal, and separately as a hydroxyl beside two electrons that metals trap within 4.2 Å of the H, and a level takes the lower of those in each method unless it says otherwise. That second search mostly began by drawing two metals together as the O between them made way. It had no learned potential, hops or settling, so how fast its form arises is unknown, and charge 0 wasn't started from it. A formation energy has the Fermi level at the conduction edge, counts O from ½O₂ and H from ½H₂ at rest, and has Kumagai and Oba's correction for a charge's images. A level (q/q′) is the Fermi level at which those charges tie. Levels are counted from the same method's conduction edge in the perfect cell, with its atoms at rest, so a negative one is in the gap and a positive one in the band. That edge is at Γ, from a 2×2×2 mesh. Electrons that spread over more than a quarter of the atoms are the band's, and give no value. Atoms' shares and charges, lengths and harmonic wavenumbers are r²SCAN's. A free energy adds the ideal gas and three modes for each atom that comes or goes, and no other change in the film's vibrations or edges. To see whether the glass itself had relaxed, each full shell's form was undone, with any missing O put back in the best of up to 25 holes. A form one hop away wasn't, and may include such a gain. It's the end of one of the lowest few hops, and others may end lower. In, Ga and Zn count as bonded to O within 2.65, 2.35 and 2.5 Å, and to H within 2.45, 2.2 and 2.25. A bond to O is broken or made if it passes that by 0.15 Å on both sides. Coordinates are in Å from the O, the vacant site, the H or the middle of two H.", "film's_making": "The film is modelled by 8 cubic, periodic and stoichiometric cells of 162 atoms, with no surface and no hydrogen of their own. A learned potential cooled each from a melt, at 30 K/ps from 1,900 to 700 K, at no pressure. Most compositions were cooled more slowly, but those like this one then tend to crystallise. r²SCAN relaxed the cells to zero pressure, though a cube keeps a shear stress of about 1 GPa, and aged them: it put a vacancy (neutral, and +2) or a proton at each O, or a hydride beside each metal atom, relaxed, undid that and relaxed again, and kept any form that was over 0.04 eV lower with no O–O or metal–metal bond. A wider search can still find lower ones. A sputtered or ALD film isn't made so, and its structure may differ.", "known_errors": "At 34 sites r²SCAN's search was repeated with twice the effort and another seed. Of their 60 forms, 49 kept their energy within 0.05 eV. Seven came out lower, by up to 0.4 eV (about 30% of r²SCAN's gap), and four higher, by up to 0.75. Forms in five compositions were relaxed again in cells eight times as large, in r²SCAN at the lower cutoff and with no new search. Some bare vacancies then gave their electrons to the band, and fell by 0.4 to 1.5 eV (30% of r²SCAN's gap or more), so the small cell can hold forms that a film wouldn't. They were all three neutral ones whose filled level lay within 0.3 eV of the conduction edge, three of 13 from there to 0.7, and seven of nine at +1 within 0.6, but none of 13 deeper forms. With electrons kept at the defect, 39 levels moved by 0.05 eV (root mean square; 4% of that gap), and 81 formation energies by 0.06, but 20 others, in which more than five atoms move over 0.5 Å, by 0.18 (15%). At the same structures, 16 r²SCAN levels differed in VASP by 0.04 eV, and 40 formation energies by 0.07 (root mean squares; 3 and 5% of the gap). From each method's conduction edge, 29 levels lay on average 0.57 eV higher in r²SCAN than in the RPA with G₀W₀'s edge, and 0.40 higher in HSE06 (19 and 14% of G₀W₀'s gap). DD-PBE0's and HISS's differed from the RPA's by 2 and 5% of it (root mean squares), though their gaps are 17% wider. Those tests were made before the hydroxyl was searched at −1. With about twice the starts its energy stayed within 0.05 eV at 17 of 24 sites, fell at six, by up to 0.3 eV (about 25% of r²SCAN's gap), and rose at one, by 0.4. A site then also starts from the whole cell's other minima, which lowered about one in eight, by a median of 0.3 eV and up to 1.2. Others may be missed by as much. In cells eight times as large, 20 forms with two electrons trapped beside one H were relaxed again too. Five of the nine whose filled level lay over r²SCAN's conduction edge or within 0.3 eV of it gave them to the band, but none of 11 deeper ones. With their electrons kept, their levels moved by 0.05 eV (root mean square; 3% of r²SCAN's gap). With the hydroxyl, 13 r²SCAN levels differed in VASP by 0.02 eV (2% of the gap), and 11 lay on average 0.57 eV over the RPA's, HSE06's 0.36 over, DD-PBE0's 0.04 under and HISS's 0.06 over (19, 12, 1 and 2% of G₀W₀'s gap). The correction for images puts its whole charge at the H, which by a model of two point charges lowers its level by about 0.02 eV.", "lab_check": "We found no measured thermodynamic level or formation energy of this defect in an amorphous film, so those and their trends with composition are unchecked. r²SCAN and HSE06 make H a shallow donor in crystalline ZnO, In₂O₃ and β-Ga₂O₃, as H or muonium is observed to be, while DD-PBE0 and HISS put its (+1/−1) level 0.3 eV under β-Ga₂O₃'s conduction edge. In dense amorphous InGaZnO₄ each method makes the lowest H⁺ stabler than the lowest H⁻ up to the conduction edge, in all eight cells, and in HSE06 no neutral atom was stable at any of 58 sites, as measured carriers and muons imply. A hydroxyl beside two trapped electrons, which was searched after that check, is stabler than the cell's lowest H⁺ at the edge in one of them in DD-PBE0 and HISS, and in none in r²SCAN or HSE06. With no bar set, H⁻'s filled level there (at the 50 or so sites where it stood out from the valence band) was on average 27% shallower in HSE06 than a measured state that grows with H but may be OH's, and 3 to 6% deeper in HISS and DD-PBE0. Five of hydrogen's harmonic wavenumbers in crystalline ZnO and In₂O₃ were 5.3% from measured ones in r²SCAN (root mean square, with the stretches' anharmonicity taken out), which just misses our bar of 5%. HSE06's gap of amorphous InGaZnO₄ is 21% under measured ones, and DD-PBE0's and HISS's are 8 to 9% over.", "cell": {"atoms": "In18 Ga18 Zn36 O90", "side_Å": 12.81, "film's_density_g/cm³": 5.67}, "site": "cell 1, site 73, an O that was chosen at random, apart from its cell's others", "cell's_gap_eV": {"r²SCAN": 1.35, "HSE06": 2.51, "DD-PBE0": 3.5, "HISS": 3.42, "HSE06, relaxed": 2.56}, "calculated_static_permittivity_in_the_correction": 11.5, "charges": [{"charge": "+1", "starting_structures": "55, of which 12 went to another place or bonding", "hydrogen_is": "a hydroxyl", "hydrogen": [{"nearest_O_Å": 0.986, "next_O_Å": 1.75, "between_those_O_Å": 2.72, "nearest_O's_metals": "Zn at 1.97 Å (4 O), In at 2.13 Å (6 O)", "Bader_charge_e": 0.61}], "from_the_chosen_site_Å": 3.35, "film's_change": {"furthest_move": "Zn by 2.00 Å", "move_over_0.5_Å": "3 Zn, 7 O and 1 In", "bonds_broken": "5 Zn–O", "bonds_made": "2 In–O, 1 Ga–O and 5 Zn–O"}, "atoms_within_3.5_Å_xyz": "H 0.00 0.00 0.00; O 0.59 -0.78 -0.16; O -1.26 1.19 0.16; Zn -0.12 -2.15 -1.38; In 2.55 -0.30 0.51; In -2.43 0.26 -1.31; Zn -2.18 0.37 1.74; O 1.96 1.26 1.81; Ga -0.61 2.92 0.30; O -0.67 0.12 3.05; O -2.96 -0.90 0.50; Zn 0.28 -1.56 2.76; O -2.10 -1.73 -1.94; O 2.08 -1.76 2.11; Ga 0.64 1.50 3.06", "H's_wavenumbers_cm⁻¹": [3273, 1165, 732], "formation_energy_eV": {"r²SCAN": -1.18, "HSE06": -1.13, "DD-PBE0": -0.75, "HISS": -0.94, "HSE06, relaxed": -1.07}, "of_which_the_images'_correction_in_r²SCAN_eV": 0.12}, {"charge": "0", "searched_without": "any start from the hydroxyl beside trapped electrons, which with one electron may be a form too, and the lowest", "starting_structures": "2, of which 2 gave electrons to the conduction band", "no_form": "r²SCAN found none here, and the hybrids weren't tried."}, {"charge": "−1", "searched_as": "H⁻ on metal", "starting_structures": "45, of which 2 went to another place or bonding and 7 gave electrons to the conduction band", "hydrogen_is": "H on metal", "hydrogen": [{"nearest_O_Å": 2.502, "its_metals": "Zn at 1.68 Å (3 O), In at 1.97 Å (4 O)", "Bader_charge_e": -0.45}], "from_the_chosen_site_Å": 3.3, "film's_change": {"furthest_move": "Zn by 0.51 Å", "move_over_0.5_Å": "1 Zn", "bonds_broken": "1 Zn–O"}, "atoms_within_3.5_Å_xyz": "H 0.00 0.00 0.00; Zn -1.47 0.68 -0.45; In 0.86 -0.31 -1.74; Zn 2.27 0.19 0.96; O 1.32 -1.38 1.61; O -0.57 1.18 -2.20; O 1.66 2.05 0.74; O 0.51 -2.40 -1.26; O -2.43 -1.03 -0.96; O 2.72 -0.37 -0.85; O -2.24 1.74 0.93; Ga 1.30 -2.73 0.42; Zn -0.13 -1.17 2.83; O -2.14 -0.91 2.28; Zn -1.42 -2.71 -1.27; Zn 0.78 2.25 2.42", "H's_wavenumbers_cm⁻¹": [1424, 1101, 629], "highest_filled_Kohn–Sham_level_with_over_8%_on_H,_where_near_or_over_the_valence_edge_eV": {"r²SCAN": -1.03, "HSE06": -1.97, "DD-PBE0": -2.93, "HISS": -2.75, "HSE06, relaxed": -2.01}, "formation_energy_eV": {"r²SCAN": 1.13, "HSE06": 0.94, "DD-PBE0": 0.51, "HISS": 0.58, "HSE06, relaxed": 0.91}, "of_which_the_images'_correction_in_r²SCAN_eV": 0.13, "a_lower_form_one_hop_away": {"hop": "H moves among the metals", "barrier_in_r²SCAN_eV": 0.67, "formation_energy_eV": {"r²SCAN": 0.98, "HSE06": 0.86, "DD-PBE0": 0.46, "HISS": 0.63, "HSE06, relaxed": 0.82}}, "to_add_for_a_free_energy_eV": {"for its H, against 0.05 bar of H₂": {"100 °C": 0.31, "250 °C": 0.43}}}, {"charge": "−1", "searched_as": "a hydroxyl beside two trapped electrons", "starting_structures": "101, of which 45 gave electrons to the conduction band, 2 trapped their charge elsewhere in the film and 9 went to another place or bonding. The structure given was relaxed from a minimum of another search in this cell", "hydrogen_is": "a hydroxyl", "hydrogen": [{"nearest_O_Å": 0.97, "next_O_Å": 2.27, "between_those_O_Å": 2.76, "nearest_O's_metals": "Zn at 2.05 Å (4 O), Zn at 2.09 Å (4 O), In at 2.36 Å (6 O)", "Bader_charge_e": 0.57}], "trapped_electrons": {"of_the_highest_filled_level": "In with 3 O has 23% (and gains 0.82 e), In with 4 O has 9% (and gains 0.25 e)", "closest_of_those_metals": "In–In at 2.88 Å, against 4.65 in the perfect film"}, "from_the_chosen_site_Å": 3.49, "film's_change": {"furthest_move": "In by 1.62 Å", "move_over_0.5_Å": "1 In and 2 Zn", "bonds_broken": "3 In–O and 1 Zn–O", "bonds_made": "3 Zn–O"}, "atoms_within_3.5_Å_xyz": "H 0.00 0.00 0.00; O 0.02 -0.32 -0.92; O -1.82 1.31 0.34; Zn 0.98 1.28 -1.76; O 1.68 1.12 1.43; Zn 0.53 -2.34 -0.79; In -2.29 0.01 -1.27; O 1.33 -2.30 1.06; Ga -0.73 2.84 0.33; Zn -2.37 0.22 1.79; O -0.68 -0.14 2.95; O -0.46 2.61 -1.62; O -2.84 -1.22 0.58; Ga 0.55 1.34 2.93; Zn 0.17 -1.89 2.67; In 2.69 -0.74 1.80", "H's_wavenumbers_cm⁻¹": [3681, 940, 688], "trapped_electrons'_Kohn–Sham_level_eV": {"r²SCAN": -0.4, "HSE06": -1.03, "DD-PBE0": -1.89, "HISS": -1.51, "HSE06, relaxed": -1.06}, "formation_energy_eV": {"r²SCAN": 0.56, "HSE06": 0.3, "DD-PBE0": -0.08, "HISS": 0.15, "HSE06, relaxed": 0.26}, "of_which_the_images'_correction_in_r²SCAN_eV": 0.09, "to_add_for_a_free_energy_eV": {"for its H, against 0.05 bar of H₂": {"100 °C": 0.45}}, "relaxed_at_+1,_in_r²SCAN_at_the_lower_cutoff": {"over_the_form_given_at_+1_eV": 0.4, "film's_furthest_atom_from_its_first_place_Å": 0.74}}], "level_(+1/−1)_from_the_conduction_edge_eV": {"r²SCAN": 0.87, "HSE06": 0.71, "DD-PBE0": 0.33, "HISS": 0.55, "HSE06, relaxed": 0.66}, "that_level_with_each_form_at_−1_eV": {"searched as H⁻ on metal": {"r²SCAN": 1.16, "HSE06": 1.03, "DD-PBE0": 0.63, "HISS": 0.76, "HSE06, relaxed": 0.99}, "searched as a hydroxyl beside two trapped electrons": {"r²SCAN": 0.87, "HSE06": 0.71, "DD-PBE0": 0.33, "HISS": 0.55, "HSE06, relaxed": 0.66}}, "that_level_with_the_lower_forms_one_hop_away_eV": {"r²SCAN": 0.87, "HSE06": 0.71, "DD-PBE0": 0.33, "HISS": 0.55, "HSE06, relaxed": 0.66}, "stable_charge_at_the_conduction_edge,_before_any_hop": {"r²SCAN": "+1", "HSE06": "+1", "DD-PBE0": "+1", "HISS": "+1", "HSE06, relaxed": "+1"}, "those_methods_agree_on_it": true, "repeats": [{"method": "Exact exchange with RPA correlation in our DFT code, on r²SCAN's orbitals, with a screening cutoff of 200 eV and at the same k-point and structures. The program warns of so coarse a mesh, but in one InGaZnO₄ cell a 2×2×2 one moved a level and two barriers by under 0.01 eV (about 1% of a barrier). The gap and the edge are G₀W₀'s, on r²SCAN, with a 2×2×2 mesh and a screening cutoff of 100 eV, and the images' correction is r²SCAN's.", "cell's_gap_eV": 2.98, "level_(+1/−1)_with_the_first_form_at_−1,_from_the_conduction_edge_eV": 0.58}], "note_on_the_runs": "A run of rough relaxations has up to four, with the time of all and the steps of the longest.", "run_times": ["rough r²SCAN relaxations of a search, in our DFT code, 31 runs (162 to 163 atoms): 65 to 476 s each on 8 vCPUs (AMD EPYC, Intel Xeon).", "relaxations with a learned potential, and not DFT, 2 runs (163 atoms): 5 to 7 s each on one shared H100.", "r²SCAN relaxation and single point, in our DFT code, 5 runs (162 to 163 atoms): 191 to 641 s each on 8 vCPUs (AMD EPYC, Intel Xeon).", "single points in HSE06, DD-PBE0, HISS, with the search for lower states, in our DFT code, 3 runs (162 to 163 atoms): 39 to 48 s each on one H200.", "HSE06 relaxation and single point, in our DFT code, 3 runs (162 to 163 atoms): 21 to 31 s each on one H200.", "r²SCAN force constants by finite differences, in our DFT code, 3 runs (163 atoms): 204 to 1,190 s each on 8 vCPUs (AMD EPYC, Intel Xeon).", "the molecule H₂ in each method, in our DFT code (2 atoms): 43 s on one H200.", "rough r²SCAN relaxations of a search, in our DFT code, 28 runs (162 to 163 atoms): 66 to 2,840 s each on 4 vCPUs (AMD EPYC, Intel Xeon).", "single points in HSE06, DD-PBE0, HISS, with the search for lower states, in our DFT code (163 atoms): 53 s on one H100.", "HSE06 relaxation and single point, in our DFT code (163 atoms): 25 s on one H100.", "single point with r²SCAN, then GW, in our DFT code (162 atoms): 43 s on one H200.", "single point with r²SCAN, then the RPA, in our DFT code, 2 runs (163 atoms): 84 to 90 s each on one H200.", "rough r²SCAN relaxations of a search, in our DFT code (162 atoms): 8 s on one H200.", "r²SCAN relaxation and single point, in our DFT code (162 atoms): 14 s on one H200.", "single points in r²SCAN, HSE06, DD-PBE0, HISS, with the search for lower states, in our DFT code (162 atoms): 114 s on one H200.", "single points in HSE06, with the search for lower states, in our DFT code (162 atoms): 39 s on one H200."]}